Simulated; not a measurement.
{"material": "amorphous SiO₂/largely crystalline HfO₂ with an oxide layer of 50% Ca and 50% Pb", "family": "dipole layers between amorphous silica and largely crystalline hafnia", "design": {"dopant": "Ca", "codopant": "Pb", "share": 50}, "added_cations_1e14_per_cm2": {"Ca": 3.63, "Pb": 3.63}, "method": "Learned potentials made this structure. NEP89 quenched the two films, and PET-MAD relaxed them, and then, with every mass set to 25 u, melted the middle of the stack at 5000 K, held it at 3200 K for 4.5 ps, cooled it to 1400 K in 9 ps and then to 100 K, and relaxed it. r²SCAN at 500 eV (PAW, Γ point, dipole correction) then relaxed it for up to 12 steps, towards 0.12 eV/Å. Atoms tagged 0 stayed where the potentials put them, and those tagged 2 moved as one body. The undoped stacks' and crystalline oxides' values were calculated beforehand in the DFT code, with the same PAW files. A threshold shift is the vacuum step of a blank, which is the same stack with a layer of HfO₂, less this stack's.", "check_against_measurements": "This method missed its check: for six elements, differences between mean shifts were 0.32 V off, where 0.25 was allowed and predicting no change gives 0.44. That supports a large change's direction, and not its size. The other quantities are unchecked. No measured shift was compared for Ca. No measured shift was compared for Pb.", "limits": "There is no silicon channel, gate metal or fixed charge, and the layer was put at the interface by hand. The potentials have no explicit long-range electrostatics. PET-MAD's energies favour large dipoles more than r²SCAN's do, so it probably exaggerates differences between layers. The slab's free faces can set its gap. The melt's height is fixed by an assumed volume for each oxide, which the added thickness mostly repeats.", "note": "This is one small glass. Its step scatters from glass to glass by 0.6 to 1.2 V, depending on the layer, so only the mean of many is a prediction. A state's shares are as the DFT code divides it among the atoms, and another division would give other shares.", "zero_of_the_shifts": "The blank only adds HfO₂ to HfO₂, which should shift nothing, yet its vacuum step lies 0.26 ± 0.05 V from that of the stack with no layer, for an unknown cause. So the zero of these shifts is unsure by about that much, and those from the blank were mostly more negative than the measured ones.", "threshold_shift_of_all_cells_V": {"mean": -0.841, "standard_error": 0.073, "cells": 128, "mean_from_the_stack_with_no_layer": -0.576}, "r2SCAN": {"vacuum_step_hafnia_less_silica_eV": 0.048, "slab_gap_eV": 3.13, "highest_filled_state_shares": {"O": 0.95, "Si": 0.0, "Hf": 0.04, "Pb": 0.0, "Ca": 0.0}, "lowest_empty_state_shares": {"O": 0.42, "Si": 0.02, "Hf": 0.02, "Pb": 0.53, "Ca": 0.01}, "threshold_shift_V": -1.905, "largest_force_left_eV_per_angstrom": 0.078, "dopants": {"Ca": {"effective_coordination_number": 5.42, "oxygen_bond_angstrom": 2.332, "share_of_its_oxygens_on_Si": 0.35, "share_of_its_oxygens_on_Hf": 0.75}, "Pb": {"effective_coordination_number": 3.03, "oxygen_bond_angstrom": 2.27, "share_of_its_oxygens_on_Si": 0.5, "share_of_its_oxygens_on_Hf": 0.58}}, "Si_O_Si_bridges": 44, "oxygens_on_one_Si": 8, "O_O_bonds": 0}, "structure_from_the_learned_potentials": {"cell_angstrom": [10.5, 10.5, 29.0], "elements": "O O Si O Si O O O O O Si Si O O O O O O O Si O O Si O O O O O Si O O O O Si O Si O Si O O Si O O O Si O O O Si O Si Si Si Si Si O O O O O O O O O Si Si Si Si O Si O Si Hf O O O Hf Hf O O O O O O Hf Hf O O O O O O O O O O O O O O O Hf Hf O O Hf Hf O O Hf Hf O O O Hf O O Hf Hf Hf O Hf O O O O O Hf O O Hf Hf O Hf O O O O Hf Hf O O Hf Hf O O O O Pb Ca Pb O Pb O O O Ca Pb Ca Ca", "tags": "0001001101111000001110110011010100000101011001001011111111001111100000001122122121212221211112212222221121111222212211221121211222112111121211121111111111111111", "positions_angstrom": [[3.497, 2.172, 6.232], [4.709, 10.22, 8.559], [0.591, 2.062, 8.594], [7.422, 2.581, 9.13], [2.102, 1.363, 6.242], [1.678, 7.81, 5.134], [3.236, 1.028, 10.33], [4.372, 4.687, 12.885], [9.574, 1.588, 8.25], [8.394, 0.688, 10.604], [6.84, 3.954, 9.682], [8.475, 5.807, 11.528], [5.498, 3.846, 10.599], [1.025, 2.388, 5.577], [9.637, 4.157, 6.325], [4.038, 8.484, 5.786], [7.383, 0.137, 8.201], [5.687, 0.768, 6.392], [6.946, 9.352, 11.764], [4.171, 4.443, 11.281], [9.571, 6.529, 10.56], [10.448, 8.305, 8.867], [4.644, 1.008, 9.555], [7.968, 4.515, 10.71], [1.365, 6.654, 7.515], [8.922, 6.267, 7.946], [7.776, 8.064, 9.539], [2.406, 7.867, 9.789], [2.509, 8.99, 5.892], [3.549, 2.392, 13.968], [2.26, 10.498, 5.367], [5.775, 0.928, 10.695], [4.19, 7.248, 8.163], [8.236, 1.189, 9.069], [9.948, 6.637, 5.599], [6.011, 10.142, 7.533], [7.526, 5.428, 5.905], [3.924, 7.239, 9.743], [5.747, 3.474, 6.307], [5.182, 7.997, 10.443], [4.978, 2.168, 6.846], [9.17, 5.514, 12.951], [0.843, 2.084, 10.178], [4.911, 2.234, 8.49], [9.001, 5.64, 6.454], [2.72, 0.003, 14.572], [5.216, 6.1, 6.267], [1.629, 1.094, 7.791], [2.183, 2.001, 11.08], [0.963, 3.523, 7.954], [6.764, 8.059, 10.83], [9.186, 7.303, 9.169], [7.076, 0.472, 11.58], [4.15, 3.862, 14.315], [2.22, 1.432, 14.075], [3.796, 5.822, 10.521], [7.171, 6.769, 11.735], [1.703, 1.415, 12.5], [6.573, 4.87, 8.36], [2.074, 9.091, 7.445], [7.129, 1.199, 12.985], [2.883, 3.464, 11.17], [0.239, 6.192, 15.027], [5.481, 3.486, 15.095], [9.293, 5.58, 14.603], [6.244, 4.941, 6.753], [4.938, 7.596, 6.795], [1.471, 7.997, 8.44], [6.199, 8.6, 7.067], [1.042, 6.544, 5.916], [1.518, 5.007, 5.632], [0.704, 3.779, 6.352], [9.892, 9.139, 19.773], [7.769, 1.88, 16.307], [6.4, 6.553, 22.051], [9.9, 4.03, 21.861], [6.904, 8.089, 15.865], [8.149, 5.438, 22.343], [8.145, 9.317, 23.796], [8.28, 0.008, 20.099], [6.4, 4.029, 21.859], [8.238, 5.193, 20.259], [2.899, 6.552, 22.052], [1.209, 7.979, 20.033], [4.649, 5.439, 22.343], [1.148, 0.19, 22.328], [8.152, 6.878, 23.863], [5.577, 9.43, 15.147], [9.898, 1.31, 22.043], [2.582, 7.645, 17.827], [8.163, 7.932, 20.079], [2.806, 7.484, 14.936], [4.56, 5.173, 20.234], [4.647, 9.318, 23.8], [4.649, 6.877, 23.866], [1.172, 2.72, 20.059], [6.396, 9.281, 21.847], [4.647, 4.064, 23.812], [9.899, 6.555, 22.041], [4.647, 1.622, 23.857], [9.899, 9.284, 21.845], [6.4, 8.028, 23.433], [3.528, 6.45, 16.488], [6.514, 0.154, 18.149], [2.899, 9.279, 21.846], [9.868, 3.76, 19.709], [2.943, 3.86, 19.579], [8.488, 9.241, 15.502], [9.98, 10.414, 18.059], [1.148, 5.438, 22.342], [9.899, 8.026, 23.428], [1.15, 4.064, 23.813], [1.148, 1.622, 23.859], [4.794, 2.878, 19.304], [2.899, 8.027, 23.434], [2.898, 1.305, 22.041], [2.492, 5.115, 17.89], [3.085, 8.967, 19.666], [9.899, 2.771, 23.441], [6.398, 2.771, 23.439], [10.115, 2.468, 18.031], [1.169, 1.211, 18.663], [8.148, 4.064, 23.815], [9.941, 5.19, 18.226], [2.897, 4.028, 21.858], [4.644, 10.413, 20.196], [6.784, 5.192, 18.16], [4.647, 0.189, 22.327], [1.144, 6.877, 23.863], [6.398, 1.305, 22.045], [8.266, 1.18, 18.179], [6.264, 4.117, 19.766], [8.148, 1.622, 23.861], [8.255, 6.527, 18.663], [0.961, 0.011, 20.264], [7.951, 2.769, 19.395], [1.181, 5.205, 20.2], [1.147, 9.317, 23.799], [1.098, 6.527, 18.683], [8.148, 0.192, 22.328], [4.803, 8.031, 19.386], [7.101, 8.023, 17.816], [6.395, 9.189, 19.618], [2.899, 2.771, 23.437], [3.03, 4.764, 15.135], [5.374, 6.63, 16.048], [9.259, 4.048, 15.153], [2.561, 2.504, 17.951], [3.991, 8.977, 13.687], [4.441, 1.066, 18.181], [1.83, 6.154, 13.492], [2.628, 10.308, 18.262], [9.243, 1.841, 14.452], [1.08, 2.065, 15.023], [8.041, 6.354, 15.29], [9.957, 7.714, 18.119], [6.05, 1.157, 14.911], [0.029, 8.977, 16.147], [0.999, 3.779, 16.51], [7.148, 4.307, 16.186]]}, "structure_after_r2SCAN": {"cell_angstrom": [10.5, 10.5, 29.0], "elements": "O O Si O Si O O O O O Si Si O O O O O O O Si O O Si O O O O O Si O O O O Si O Si O Si O O Si O O O Si O O O Si O Si Si Si Si Si O O O O O O O O O Si Si Si Si O Si O Si Hf O O O Hf Hf O O O O O O Hf Hf O O O O O O O O O O O O O O O Hf Hf O O Hf Hf O O Hf Hf O O O Hf O O Hf Hf Hf O Hf O O O O O Hf O O Hf Hf O Hf O O O O Hf Hf O O Hf Hf O O O O Pb Ca Pb O Pb O O O Ca Pb Ca Ca", "tags": "0001001101111000001110110011010100000101011001001011111111001111100000001122122121212221211112212222221121111222212211221121211222112111121211121111111111111111", "positions_angstrom": [[3.497, 2.172, 6.232], [4.709, 10.22, 8.559], [0.591, 2.062, 8.594], [7.433, 2.582, 9.094], [2.102, 1.363, 6.242], [1.678, 7.81, 5.134], [3.234, 1.049, 10.333], [4.535, 4.589, 12.851], [9.574, 1.588, 8.25], [8.405, 0.685, 10.591], [6.859, 3.942, 9.666], [8.482, 5.823, 11.467], [5.516, 3.798, 10.548], [1.025, 2.388, 5.577], [9.637, 4.157, 6.325], [4.038, 8.484, 5.786], [7.383, 0.137, 8.201], [5.687, 0.768, 6.392], [6.974, 9.355, 11.758], [4.231, 4.418, 11.27], [9.574, 6.539, 10.508], [10.448, 8.305, 8.867], [4.642, 1.009, 9.556], [7.989, 4.501, 10.692], [1.365, 6.654, 7.515], [8.922, 6.267, 7.946], [7.771, 8.089, 9.509], [2.411, 7.842, 9.784], [2.509, 8.99, 5.892], [3.426, 2.44, 13.927], [2.26, 10.498, 5.367], [5.786, 0.905, 10.669], [4.19, 7.248, 8.163], [8.236, 1.189, 9.069], [9.948, 6.637, 5.599], [6.011, 10.142, 7.533], [7.526, 5.428, 5.905], [3.941, 7.239, 9.746], [5.747, 3.474, 6.307], [5.187, 8.033, 10.421], [4.978, 2.168, 6.846], [9.22, 5.572, 12.861], [0.846, 2.121, 10.164], [4.911, 2.234, 8.49], [9.001, 5.64, 6.454], [2.445, 0.048, 14.541], [5.216, 6.1, 6.267], [1.629, 1.094, 7.791], [2.183, 2.041, 11.068], [0.963, 3.523, 7.954], [6.767, 8.081, 10.808], [9.175, 7.326, 9.145], [7.086, 0.482, 11.573], [4.167, 3.824, 14.297], [2.094, 1.518, 14.053], [3.878, 5.825, 10.532], [7.166, 6.765, 11.676], [1.624, 1.486, 12.462], [6.573, 4.87, 8.36], [2.074, 9.091, 7.445], [7.125, 1.257, 12.934], [2.902, 3.495, 11.139], [0.448, 6.443, 14.745], [5.419, 3.391, 15.171], [9.468, 5.867, 14.474], [6.244, 4.941, 6.753], [4.938, 7.596, 6.795], [1.471, 7.997, 8.44], [6.199, 8.6, 7.067], [1.042, 6.544, 5.916], [1.518, 5.007, 5.632], [0.704, 3.779, 6.352], [10.082, 9.547, 19.384], [8.118, 2.232, 15.976], [6.6, 6.996, 21.654], [10.1, 4.473, 21.464], [6.886, 8.266, 15.561], [8.35, 5.881, 21.946], [8.345, 9.76, 23.4], [8.466, 0.436, 19.697], [6.6, 4.472, 21.462], [8.44, 5.639, 19.87], [3.099, 6.996, 21.656], [1.4, 8.417, 19.612], [4.849, 5.882, 21.946], [1.348, 0.633, 21.932], [8.352, 7.321, 23.466], [5.411, 9.481, 15.004], [10.098, 1.753, 21.646], [2.803, 8.024, 17.376], [8.357, 8.367, 19.656], [3.022, 7.582, 14.431], [4.755, 5.598, 19.828], [4.847, 9.761, 23.404], [4.849, 7.32, 23.469], [1.394, 3.143, 19.687], [6.596, 9.724, 21.451], [4.847, 4.507, 23.415], [10.099, 6.999, 21.644], [4.847, 2.065, 23.461], [10.1, 9.727, 21.449], [6.6, 8.471, 23.037], [3.665, 6.708, 16.117], [6.705, 0.57, 17.678], [3.099, 9.722, 21.45], [10.074, 4.194, 19.362], [3.141, 4.28, 19.222], [8.238, 9.696, 15.163], [10.159, 10.808, 17.647], [1.348, 5.881, 21.945], [10.1, 8.469, 23.031], [1.35, 4.507, 23.417], [1.348, 2.065, 23.463], [4.979, 3.287, 18.938], [3.099, 8.47, 23.037], [3.098, 1.748, 21.645], [2.653, 5.504, 17.534], [3.283, 9.413, 19.283], [10.099, 3.215, 23.044], [6.599, 3.214, 23.042], [10.278, 2.864, 17.758], [1.373, 1.624, 18.277], [8.348, 4.507, 23.419], [10.16, 5.602, 17.857], [3.097, 4.472, 21.461], [4.853, 10.851, 19.772], [7.021, 5.532, 17.769], [4.847, 0.632, 21.93], [1.344, 7.32, 23.466], [6.598, 1.748, 21.648], [8.482, 1.62, 17.882], [6.45, 4.514, 19.392], [8.348, 2.065, 23.465], [8.448, 6.908, 18.272], [1.153, 0.435, 19.865], [8.136, 3.192, 19.097], [1.377, 5.65, 19.812], [1.348, 9.76, 23.403], [1.294, 6.964, 18.281], [8.349, 0.635, 21.931], [4.978, 8.441, 19.058], [7.162, 8.339, 17.468], [6.558, 9.612, 19.224], [3.099, 3.214, 23.04], [3.078, 4.892, 14.937], [5.541, 6.63, 15.676], [9.374, 4.406, 15.135], [2.738, 2.926, 17.567], [3.908, 9.369, 13.419], [4.612, 1.544, 17.722], [1.98, 6.17, 13.172], [2.835, 10.731, 17.871], [9.31, 2.401, 14.055], [0.96, 2.222, 14.96], [8.266, 6.751, 15.088], [10.122, 8.128, 17.709], [6.565, 0.937, 15.063], [-0.118, 9.428, 15.72], [1.07, 4.158, 16.252], [7.08, 4.671, 15.791]]}, "run_times": ["melt and quench of 2 cells with the learned potential PET-MAD, 64 runs (160 atoms): 2,418 to 5,605 s each on 4 vCPUs (AMD EPYC, Intel Xeon).", "r²SCAN relaxation, 128 runs (160 atoms): 101 to 1,026 s each on 16 vCPUs (AMD EPYC, Intel Xeon).", "HSE06 single point, 4 runs (160 atoms): 413 to 654 s each on 16 vCPUs (AMD EPYC)."]}